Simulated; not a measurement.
{"formula": "Rb2Hg3S4", "space_group": "Ibam", "property": "point defect", "of": {"defect": "Ba on Rb's site"}, "method": {"name": "HSE06 supercell at one k-point, with the atoms held where r²SCAN+rVV10 left them after a search in PBEsol, and corrected for its size", "program": "VASP 6.6.1, with our DFT code for the band gap and the permittivities, and pydefect 0.10.1 for the correction"}, "notes": ["Charges from +1 to −1 were calculated, in a supercell of 54 atoms whose images lie 11.3 Å apart. There, at one mean-value k-point, away from Γ, VASP relaxed eleven defect structures with PBEsol, and then, with r²SCAN+rVV10, the best at each charge that the defect held. A relaxation stops, often at its first step in the second functional, once it is predicted to gain under 4 meV more in the first or 8 meV in the second, and that gain is counted. One that runs out of steps may have up to 50 meV left. The size correction (after Kumagai and Oba) uses a static permittivity of 9 to 28 by axis.", "VASP then ran HSE06 on four of the defect's structures and on the perfect cell, with the atoms held. Those are the states that were stable in r²SCAN or might become so, and the hybrid hasn't tested any other charge. The valence-band top is the perfect cell's highest level, moved by r²SCAN's step from its k-point to the true top, and the gap of 2.7 eV is HSE06's by our DFT code. These values leave out spin–orbit coupling, which hardly changes the ground state's gap.", "This Ba has its usual valence at a charge of +1, so at −1 the last electrons may be trapped on the host's atoms beside it. Only the nearest neighbours are listed, so longer bonds may be left out.", "The remaining notes are on the crystal's structure and ground state.", "The gap in r²SCAN+rVV10 is typically 20 to 30% too narrow, by our tests."], "caution": "Some of these results are doubtful; see the notes after them.", "values": {"host_band_gap_eV": 2.73, "stable_charges": [1, -1], "transition_levels": [{"charges": "+1/-1", "above_valence_band_eV": 2.38, "below_conduction_band_eV": 0.35}]}, "structure": {"cell": {"a": 6.2, "b": 11.28, "c": 14.029}, "sites": [["Rb", "8j", 0.2379, 0.3797, 0], ["Hg", "4a", 0, 0, 0.25], ["Hg", "8g", 0, 0.3435, 0.25], ["S", "16k", 0.2256, 0.1316, 0.1354]], "relaxed_in": "r²SCAN+rVV10", "starting_structure": "a calculated one from the Open Quantum Materials Database"}, "ground_state": {"method": "r²SCAN+rVV10", "program": "our DFT code", "energy_above_hull_meV_per_atom": 0, "magnetic_order": "none"}, "notes_on_the_results": {"notes": ["As the Fermi level rises through the gap, the defect's charge goes from +1 to −1. (+1/−1) lies 2.38 eV above the valence-band top and 0.35 eV below the conduction-band bottom. It takes more than one electron at once (negative U), and there the charge 0 lies 0.33 eV higher by a hydrogen-like estimate.", "Counting from the valence-band top, the study from r²SCAN+rVV10's energies, in the same gap, has (+1/−1) at 2.29 eV.", "At a charge of +1, it has 8 S at 3.29 to 3.68 Å, 4 Hg at 3.82 to 4.19 Å and 1 Rb at 4.09 Å, where Rb had 8 S at 3.38 to 3.70 Å, 4 Hg at 3.83 to 4.10 Å and 1 Rb at 4.01 Å. At a charge of −1, it has 7 S at 3.14 to 3.38 Å, 4 Hg at 3.74 to 4.27 Å and 1 Rb at 3.94 Å, where Rb had 8 S at 3.38 to 3.70 Å, 4 Hg at 3.83 to 4.10 Å and 1 Rb at 4.01 Å (of which 1 S is now 3.92 Å away), and lies 0.4 Å off the site, and 2 S atoms have moved 0.7 Å off their sites.", "At a charge of −1 the extra electrons spread widely from each of the search's usual starting structures that settled in PBEsol, whose conduction band lies too low. So four distorted starting structures were relaxed again at a k-point where that band lies 0.48 eV higher. The lowest structure that kept those electrons localised was relaxed in r²SCAN+rVV10 at the usual k-point, and kept them there too.", "HSE06 often makes so wide a gap too narrow, by a few tenths of an eV or, in the widest, by over 2 eV, so levels may lie further from one edge or both than is given, and one just inside the true gap may be missed."], "on_the_method": {"known_error": "Twenty donors' levels were 0.13 eV from measured ones on average, but the eight deeper than 0.1 eV were 0.3 off and the worst 1.2."}}, "run_times": {"this_property": ["Our DFT code, r²SCAN single point, 2 runs (18 atoms): 13 s (24 k-points) and 29 s (80 k-points) on 4 vCPUs (Intel Xeon).", "Our DFT code, r²SCAN single point with band energies, 2 runs (18 atoms, 24 k-points): 11 s (bands at 33 k-points) and 16 s (bands at 59 k-points) on 16 vCPUs (Intel Xeon).", "Our DFT code, r²SCAN single point with band energies (18 atoms, 45 k-points, bands at 4 k-points): 19 s on 4 vCPUs (Intel Xeon).", "Our DFT code, HSE06 single point with band energies (18 atoms, 24 k-points, bands at 2 k-points): 3.3 min on 16 vCPUs (Intel Xeon).", "Our DFT code, r²SCAN DFPT Γ-point phonons, permittivity and Born charges with their ground state (18 atoms, 45 k-points, further k-points of its own for the field's response): 2.4 min on 16 vCPUs (Intel Xeon).", "pydefect, finite-size charge corrections, 19 runs: 2 to 4 s each on 4 vCPUs (AMD EPYC), summing to 48 s.", "Its runs, timed or not, include those on the perfect crystal, and the semilocal search for the defect's structures."]}}